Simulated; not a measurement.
{"formula": "Er3Cu4Sn4", "space_group": "C2/m", "property": "Bader charges", "method": {"name": "r²SCAN, with Bader's analysis of the density", "program": "our DFT code", "known_error": "In our tests on ten compounds of lanthanides with 4f in the core, our DFT code's charge on the lanthanide was 0.03 to 0.08 e higher than VASP's, and no other element's differed by more."}, "notes": ["Sites are numbered by element in the order of the structure's list, and are given only where an element's atoms differ by 0.05 e or more.", "A Bader charge is not an oxidation state: in a salt it's usually smaller, and in an alloy it also counts how the atoms share the space.", "Our own script averages the atoms' charges, and gives any maximum of the density on a bond between two like atoms of a non-metal or metalloid to those atoms.", "Electrons between the atoms, as in an electride, count as an atom's unless the density has a maximum there.", "The values leave out spin–orbit coupling.", "The remaining notes are on the crystal's structure and ground state.", "Er is calculated as trivalent, with its 4f electrons held in the core, so their moment and levels are left out. Its PAW file is pslibrary's, regenerated with an added f projector that was set by agreement with VASP.", "r²SCAN puts grey tin, the reference for Sn, about 0.1 eV per atom too far below white tin, the metal (against the real difference in Mehl et al., arXiv:2010.07168). So a metal's formation energy can be about 0.1 eV too high for each Sn atom, as our fit to measured intermetallics also finds, with a wide scatter. That changes its energy above the hull only where elemental Sn is a competing phase.", "The ground state's values with spin–orbit coupling are our DFT code's without it, plus the changes that VASP finds in r²SCAN, since our DFT code can't add it with our PAW files that hold 4f electrons in the core."], "values": {"mean_charges_e": {"Er": 1.55, "Cu": -0.38, "Sn": -0.78}, "charges_of_unlike_sites_e": {"Er1": 1.51, "Er2": 1.57, "Cu1": -0.33, "Cu2": -0.42, "Sn1": -0.52, "Sn2": -1.05}, "mean_basin_volumes_Å3": {"Er": 16.9, "Cu": 16.1, "Sn": 26.5}}, "structure": {"cell": {"a": 16.008, "b": 4.399, "c": 6.91, "beta": 114.83}, "sites": [["Er", "2a", 0, 0, 0], ["Er", "4i", 0.1306, 0, 0.6464], ["Cu", "4i", 0.3151, 0, 0.6204], ["Cu", "4i", 0.3423, 0, 0.0207], ["Sn", "4i", 0.2173, 0, 0.1983], ["Sn", "4i", 0.4892, 0, 0.6923]], "relaxed_in": "r²SCAN", "starting_structure": "a calculated one from the Materials Project"}, "ground_state": {"method": "r²SCAN", "program": "our DFT code", "energy_above_hull_meV_per_atom": 17, "magnetic_order_without_4f_moments": "none"}, "run_times": {"this_property": ["Our DFT code, r²SCAN single point with Bader charges (11 atoms, 432 k-points): 29 s on 16 vCPUs (AMD EPYC)."]}}